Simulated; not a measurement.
{"formula": "HfTiNi", "space_group": "Cmcm", "property": "plasma frequency and Fermi velocity", "method": {"name": "r²SCAN", "program": "The DFT code and BoltzTraP2 26.3.1", "known_error": "In our tests on 28 metals, its plasma frequencies missed the measured ones by 13% in the median and were mostly too high, most of all in the magnets Fe and FeSn, at 1.7 and 2.6 times the measured."}, "notes": ["BoltzTraP2 interpolated the bands from 910 irreducible k-points. The sums over the Fermi surface are at 300 K, without spin–orbit coupling. The plasma frequency is Drude's, unscreened. All electrons are taken to have one mean free path λ, which isn't calculated. Correlations that make electrons heavier are left out.", "These are the figures of the magnetic order that is given, and can change much with that order."], "caution": "The crystal's structure or ground state is in some doubt; see the notes after the results.", "structure": {"cell": {"a": 4.354, "b": 10.176, "c": 4.379}, "sites": [["Hf", "4c", 0, 0.1, 0.25], ["Ti", "4c", 0, 0.4088, 0.25], ["Ni", "4c", 0, 0.752, 0.25]], "relaxed_in": "r²SCAN", "starting_structure": "a calculated one from the Alexandria database"}, "values": {"plasma_frequency_eV": 4.05, "rms_fermi_velocity_1e5_m_per_s": 3.78, "resistivity_times_mean_free_path_1e-16_ohm_m2": 12.0, "lowest_plasma_frequency_eV": 3.9, "highest_plasma_frequency_eV": 4.22, "resistivity_times_mean_free_path_along_best_axis_1e-16_ohm_m2": 11.1, "resistivity_times_mean_free_path_along_worst_axis_1e-16_ohm_m2": 13.5}, "ground_state": {"method": "r²SCAN", "program": "dft", "energy_above_hull_meV_per_atom": 81, "magnetic_order": "antiferromagnetic", "kind_of_order_is_decided_in_this_method": false}, "notes_on_the_results": {"notes": ["The plasma frequency is 4.22 eV along a, 4.03 along b and 3.90 along c, with a root mean square of 4.05. On their own k-mesh, these sums have 0.71 states per eV and atom at the Fermi level.", "The resistivity times λ is 11.1 × 10⁻¹⁶ Ω m² along a, 11.8 along b and 13.5 along c, with a harmonic mean of 12.0.", "The remaining notes are on the crystal's structure and ground state.", "The magnetic order is undecided, since the lowest states are too close to rank with confidence. Only some starts reach its moments, and DFT often gives such a metal moments that the real one lacks, so this one's may not be real."]}, "run_times": {"this_property": ["r²SCAN single point with band energies, 5 runs (6 atoms, 900 k-points, spin-polarised): from 29 s (bands at 150 k-points) to 55 s (bands at 910 k-points) on 16 vCPUs (AMD EPYC), summing to 3.7 min.", "BoltzTraP2, band interpolation and Boltzmann transport, 3 runs (6 atoms, 10 bands): from 6 s (150 irreducible k-points) to 10 s (910 irreducible k-points) on 4 vCPUs (Intel Xeon), summing to 23 s.", "Together these used 61 vCPU-minutes."]}}